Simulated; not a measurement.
{"formula": "Ag2O", "space_group": "Pn-3m", "property": "point defect", "of": {"defect": "Sr on Ag's site"}, "method": {"name": "HSE06 supercell at one k-point, with the atoms held where r²SCAN left them after a search in PBEsol, and corrected for its size", "program": "VASP 6.6.1, with our DFT code for the band gap and the permittivities, and pydefect 0.10.1 for the correction", "known_error": "Twenty donors' levels were 0.13 eV from measured ones on average, but the eight deeper than 0.1 eV were 0.3 off and the worst 1.2."}, "notes": ["Only the nearest neighbours are listed, so longer bonds may be left out.", "A shallow level's depth isn't the hybrid's own, since the model takes its mass and permittivity from the study in r²SCAN.", "The remaining notes are on the crystal's structure and ground state.", "r²SCAN puts Cu's and Ag's filled d levels too high, so such a compound's gap is typically 0.8 to 1.5 eV too narrow, and can close."], "caution": "Some of these results are doubtful; see the notes after them.", "structure": {"origin_choice": 2, "cell": {"a": 4.757}, "sites": [["Ag", "4b", 0, 0, 0], ["O", "2a", 0.25, 0.25, 0.25]], "relaxed_in": "r²SCAN", "starting_structure": "a measured one from the Crystallography Open Database"}, "values": {"host_band_gap_eV": 1.14, "stable_charges": [1, 0], "further_charges_may_be_stable": true, "transition_levels": [{"charges": "+1/0", "above_valence_band_eV": 0.99, "below_conduction_band_eV": 0.15, "kind": "shallow donor"}]}, "ground_state": {"method": "r²SCAN", "program": "our DFT code", "energy_above_hull_meV_per_atom": 0, "magnetic_order": "none"}, "notes_on_the_results": {"notes": ["Charges from +1 to −1 were calculated, in a supercell of 48 atoms whose images lie 9.5 Å apart. There, at one mean-value k-point, away from Γ, VASP relaxed ten defect structures with PBEsol, and then, with r²SCAN, the best at each charge that the defect held. A relaxation stops, often at its first step in the second functional, once it is predicted to gain under 4 meV more in the first or 8 meV in the second, and that gain is counted. One that runs out of steps may have up to 50 meV left. The size correction (after Kumagai and Oba) uses a static permittivity of 6.9, from our DFT code's perturbation theory with r²SCAN. That functional gives this crystal a direct gap of only 0.24 eV, so the permittivity is a rough one, from a coarse k-mesh that avoids the points of high symmetry.", "VASP then ran HSE06 on two of the defect's structures and on the perfect cell, with the atoms held. Those are the states that were stable in r²SCAN or might become so, and the hybrid hasn't tested any other charge. The valence-band top is the perfect cell's highest level, moved by r²SCAN's step from its k-point to the true top, and the gap of 1.1 eV is HSE06's by our DFT code.", "As the Fermi level rises through the gap, the defect's charge goes from +1 to 0. (+1/0) is shallow: no deeper state of its electron was found, and a hydrogen-like model with a calculated band mass of 0.53 free-electron masses binds it by roughly 0.15 eV. No negative state was found to be stable in the gap.", "Counting from the valence-band top, the study from r²SCAN's energies, in the same gap, has (+1/0) shallow, about 0.15 eV from the conduction-band bottom by a hydrogen-like model.", "At a charge of +1, it has 4 O at 2.36 to 2.52 Å, where Ag had 2 O at 2.06 Å, and lies 1.2 Å off the site, and one Ag atom has moved 1.1 Å away from the defect's site.", "In HSE06 some of the charge is in a band at a charge of 0, so that state is left out.", "At a charge of −1 the extra electrons spread widely from each of the search's usual starting structures that settled in PBEsol, whose conduction band lies too low. So three distorted starting structures were relaxed again at a k-point where that band lies 1.08 eV higher. None gave a settled structure with those electrons localised in the gap. A DX centre isn't ruled out.", "These further numbers aren't settled. A state at a charge of 0 isn't counted, since some of the charge is in a band. If it is counted, then by HSE06's own states, at +1 and 0, (+1/0) lies 0.12 eV inside the conduction band. The energy of so spread an electron depends on the cell. At its one k-point, the perfect crystal's lowest empty level lies 0.56 eV above the conduction-band bottom, and the electron gains up to 0.15 eV by exchange with itself."]}, "run_times": {"this_property": ["Our DFT code, r²SCAN single point (6 atoms, 5×5×5 k-mesh): 7 s on 4 vCPUs (Intel Xeon).", "Our DFT code, HSE06 single point (6 atoms, 128 k-points): 10 s on 16 vCPUs (AMD EPYC).", "Our DFT code, r²SCAN single point with band energies (6 atoms, 256 k-points, bands at 4 k-points): 9 s on 4 vCPUs (Intel Xeon).", "Our DFT code, r²SCAN DFPT permittivity and Born charges with their ground state (6 atoms, 5×5×5 k-mesh): 2.3 min on 4 vCPUs (Intel Xeon).", "Our DFT code, r²SCAN DFPT Γ-point phonons with their ground state (6 atoms, 5×5×5 k-mesh): 10 min on 4 vCPUs (Intel Xeon).", "pydefect, finite-size charge corrections, 9 runs: 2 to 3 s each on 4 vCPUs (Intel Xeon), summing to 20 s.", "Its runs, timed or not, include those on the perfect crystal, and the semilocal search for the defect's structures."]}}